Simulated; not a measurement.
{"formula": "Cu2MnGeTe2S2", "space_group": "C2", "property": "band gap and magnetic moments under pressure", "method": {"name": "r²SCAN, from cells of slightly less and more volume with the shape and atoms relaxed, at 0 K", "program": "dft", "known_error": "In our tests of r²SCAN on nine mostly stiff crystals without moments, the gap's dE/d ln V was on average 1.0 eV from the measured one and its dE/dP 7 meV per GPa, though a soft crystal's error per GPa can be many times that, and those tests say nothing of a magnet's slopes."}, "notes": ["The slopes leave out spin–orbit coupling, which can change them.", "The remaining notes are on the crystal's structure and ground state.", "r²SCAN can choose the wrong magnetic order, or give one to a crystal that really has none."], "caution": "The crystal's structure or ground state is in some doubt; see the notes after the results.", "values": {"gap_slope_with_pressure_meV_per_GPa": 33.4, "gap_slope_with_log_volume_eV": -2.08, "least_direct_gap_slope_with_log_volume_eV": -2.08, "log_moment_slope_with_log_volume": 0.11, "hydrostatic_bulk_modulus_GPa": 62.5}, "structure": {"cell": {"a": 12.451, "b": 5.735, "c": 5.756, "beta": 116.05}, "sites": [["Cu", "4c", 0.2496, 0, 0.3016], ["Mn", "2a", 0, 0.5437, 0], ["Ge", "2b", 0, 0.9681, 0.5], ["Te", "4c", 0.1365, 0.237, 0.8784], ["S", "4c", 0.1272, 0.7549, 0.3899]], "relaxed_in": "r²SCAN", "starting_structure": "a calculated one from the Open Quantum Materials Database"}, "ground_state": {"method": "r²SCAN", "program": "dft", "energy_above_hull_meV_per_atom": 69, "band_gap_eV": 0.61, "band_gap_with_spin_orbit_eV": 0.56, "magnetic_order": "antiferromagnetic"}, "notes_on_the_results": {"notes": ["With 2% less and more volume (steps of 0.02 in ln V), and the shape and atoms relaxed, in the same magnetic order, the pressure changes by +1.31 and −1.19 GPa, which is a bulk modulus of 62.5 GPa. Each 1% of volume changes a by 0.35%, b by 0.33% and c by 0.32%, and the angles too.", "The r²SCAN gap changes by +40 meV when squeezed and by −44 meV when stretched, so dE/d ln V is −2.08 eV and dE/dP is 33.4 meV per GPa.", "The gap stays direct, so the least direct gap has nearly the same slope.", "The integral of the spin density's size, which is 0.61 μB per atom, changes by −0.23% when squeezed and by +0.22% when stretched, so d ln m/d ln V is 0.11.", "The remaining notes are on the crystal's structure and ground state.", "Without a U, the gap in r²SCAN of a compound with moments on an open d shell can be several times too narrow."]}, "run_times": {"this_property": ["r²SCAN relaxation in a fixed cell, 9 runs (16 atoms, 120 k-points, spin-polarised): from 50 s (3 steps) to 85 s (4 steps) on 16 vCPUs, summing to 11 min.", "r²SCAN single point with band energies, 3 runs (16 atoms, 120 k-points, spin-polarised): from 41 s (bands at 76 k-points) to 48 s (bands at 61 k-points) on 16 vCPUs (AMD EPYC), summing to 2.2 min.", "Together these used 3.5 vCPU-hours."]}}